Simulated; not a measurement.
{"material": "amorphous ZrO₂", "defect": "Y in place of Zr", "method": "These results are calculated by density functional theory, in the hybrid HSE06 unless a key names another functional. The film is modelled by 6 periodic cells, with no surface, which were chosen from 12 for a low energy and a wide gap. First the learned potential PET-MAD-S 1.6 quenched them from the melt at about 70 K/ps, with springs to keep hot anions from pairing. r²SCAN then aged each by keeping whichever of over 100 local disturbances lowered it, and r²SCAN+rVV10 relaxed it to zero stress. Plain r²SCAN then relaxed its atoms once more. Each site is a random Zr atom of a cell. The film only relaxes about the defect, and isn't melted or annealed with it, so an impurity that was there during growth may be bonded otherwise. Our plane-wave PAW DFT code relaxed each charge at fixed volume and spin, first in r²SCAN (500 eV) from distorted starts and from the neighbouring charges' structures, and then in HSE06 (450 eV) from the best of those, at Γ. Spin–orbit coupling and zero-point motion are left out. Charged cells have Kumagai and Oba's correction, and vertical levels that of Gake et al., both in our own code, with the film's dielectric constants from perturbation theory in r²SCAN, at Γ in one to three of its cells.", "known_error": "In our tests, mostly on vacancies, H and main-group guests in oxides and nitrides, a site's thermodynamic level in HSE06 moved by 0.05 eV in VASP at the same structures (root mean square), by 0.2 in a cell four times as large, and by 0.2 with 60% more starts, which moved a mean of six sites by 0.1. Most hardly moved, and a few by 1 eV or more. Those starts moved HSE06's vertical levels by 0.4 eV, and formation energies in both HSE06 and r²SCAN by 0.2, apart from two sites in Si₃N₄. Where we compared them, HSE06's gaps of such cells lay from about 1.5 eV under measured ones (SiO₂ and AlN) to about 1 over (Nb₂O₅), so whether a level near an edge is in a real film's gap isn't settled.", "check_against_measurements": "In HSE06, eleven vertical levels in amorphous oxides were 0.9 eV from measured absorption, photoemission and detrapping energies (root mean square), which misses our bar of 0.6, though an absorption also has the attraction that these leave out. The error in a change was 1.2 eV, against 2.1 for predicting none. HSE06's thermodynamic levels in two silicate glasses failed against redox potentials in melts: under 80% of pairs were in order, and changes were worse than predicting none. A melt compensates each charge and these cells don't, and the errors follow the defect's charge, by about 1 eV for each unit.", "definitions": "A level is the Fermi level at which two relaxed charges are equal in energy, whatever barrier lies between them. A vertical level keeps the atoms of its first charge, and has no attraction between electron and hole. Each method's edges are its own highest filled and lowest empty levels of the same cell with nothing added. They can be tail states, and they and the film's own traps can lie on the miscoordinated atoms that a fast quench leaves. U is the level at which a charge gains an electron less that at which it loses one. It is given only at sites where every carrier is on or beside the defect, and the spin on the Y changes in both steps with no bond between anions made or broken, so its mean needn't be the difference of the mean levels. A carrier counts as spread if under about half of it lies in a sphere of 15 atoms' volume. So small a cell can't hold a shallow, hydrogen-like state. A state with no unpaired electron is spin-restricted. Each method has its own state of each charge, which is the lowest that it found, except that one with a spread carrier has to be 0.7 eV lower to count, and one with a carrier trapped elsewhere 0.5 eV. Charges that weren't tried can be lower, as the film itself can trap further carriers. A bond is any contact within 0.45 Å of the covalent radii's sum that no third atom bridges at over 80°. Formation energies have the Fermi level at the method's own valence edge, and exchange atoms with hcp Y and ω-Zr. They leave out what the glass itself gained, where undoing the defect shows a gain. If the Y held all the change, its formal valence would be the charge plus 4. An atom's spin or share is that in its Voronoi cell.", "charges_tried": ["0", "−1"], "site": "5 of 6", "place_angstrom": [4.27, 6.28, 7.85], "bonds_of_the_Zr_that_was_there_in_r2scan": "O at 2.05, O at 2.06, O at 2.09, O at 2.13, O at 2.21, O at 2.26 Å", "the_host_cells_atoms_by_number_of_bonds_in_r2scan": {"O": {"2": 2, "3": 42, "4": 27, "5": 1}, "Zr": {"5": 1, "6": 13, "7": 16, "8": 6}}, "structure_before_relaxing_made_from_the_r2scan_host": {"lattice_angstrom": [[11.204, 0.225, 0.148], [0.222, 10.818, -0.21], [0.147, -0.21, 11.094]], "positions_angstrom": {"O1": [10.89, 10.2, 6.5], "O2": [0.36, 4.47, 8.98], "O3": [2.7, 1.7, 4.26], "O4": [1.97, 10.28, 7.81], "O5": [10.08, 2.82, 10.54], "O6": [5.48, 2.83, 4.78], "O7": [5.04, 0.45, 3.21], "O8": [6.17, 8.89, 4.09], "O9": [1.92, 9.09, 10.5], "O10": [4.14, 3.15, 9.76], "O11": [0.84, 1.11, 2.37], "O12": [7.77, 1.85, 2.73], "O13": [2.63, 1.55, 0.39], "O14": [1.19, 3.8, 0.32], "O15": [4.67, 7.08, 9.78], "O16": [3.24, 2.9, 6.46], "O17": [1.28, 7.68, 4.29], "O18": [2.52, 5.21, 7.84], "O19": [7.47, 0.06, 6.06], "O20": [2.7, 5.44, 1.47], "O21": [10.28, 1.81, 4.56], "O22": [6.87, 7.38, 0.7], "O23": [0.3, 4.13, 6.04], "O24": [10.19, 2.56, 7.76], "O25": [10.8, 9.93, 1.43], "O26": [4.38, 7.54, 1.71], "O27": [7.12, 6.85, 3.22], "O28": [11.03, 7.25, 10.78], "O29": [4.79, 0.23, 5.97], "O30": [9.69, 4.94, 4.52], "O31": [9.7, 10.87, 9.05], "O32": [9.7, 5.46, 0.85], "O33": [10.07, 2.91, 2.05], "O34": [9.14, 7.84, 1.9], "O35": [2.51, 10.11, 5.38], "O36": [2.15, 5.13, 4.26], "O37": [9.0, 8.88, 10.55], "O38": [9.23, 0.97, 0.76], "O39": [6.36, 2.26, 7.9], "O40": [8.51, 8.19, 6.68], "O41": [6.8, 10.05, 9.03], "O42": [8.43, 10.26, 3.4], "O43": [9.81, 7.74, 4.38], "O44": [4.18, 0.34, 8.48], "O45": [7.2, 5.64, 5.64], "O46": [0.42, 6.78, 6.59], "O47": [3.89, 7.79, 4.62], "O48": [4.35, 9.53, 10.66], "O49": [1.83, 1.82, 8.64], "O50": [10.95, 10.18, 3.94], "O51": [1.6, 7.66, 1.62], "O52": [2.91, 10.03, 2.82], "O53": [8.48, 4.42, 7.31], "O54": [7.82, 2.66, 5.45], "O55": [4.72, 5.53, 3.45], "O56": [4.66, 5.13, 5.95], "O57": [5.74, 7.42, 6.9], "O58": [7.32, 7.23, 9.29], "O59": [0.99, 1.46, 6.32], "O60": [2.79, 7.69, 7.61], "O61": [0.53, 0.34, 10.2], "O62": [7.14, 1.96, 10.75], "O63": [0.31, 8.46, 8.47], "O64": [6.81, 9.99, 0.74], "O65": [9.6, 6.25, 8.82], "O66": [7.54, 4.67, 2.09], "O67": [2.15, 6.25, 10.26], "O68": [5.98, 4.94, 8.21], "O69": [3.77, 3.03, 2.38], "O70": [11.19, 6.23, 2.79], "O71": [7.97, 4.44, 10.28], "O72": [5.27, 4.54, 0.44], "Zr73": [6.42, 3.89, 6.37], "Zr74": [3.07, 7.94, 0.08], "Zr75": [6.74, 1.24, 4.27], "Zr76": [5.82, 5.89, 1.76], "Zr77": [6.13, 8.51, 10.31], "Zr78": [9.62, 4.12, 9.04], "Zr79": [8.42, 3.24, 0.89], "Zr80": [3.2, 1.03, 2.34], "Zr81": [0.26, 2.06, 0.53], "Zr82": [7.96, 0.06, 10.62], "Zr83": [11.11, 0.8, 8.26], "Zr84": [11.08, 8.49, 2.81], "Zr85": [0.84, 6.49, 8.65], "Zr86": [8.92, 6.85, 10.73], "Zr87": [10.99, 9.47, 10.43], "Zr88": [6.07, 3.49, 9.68], "Zr89": [9.68, 0.8, 2.75], "Zr90": [3.67, 3.69, 4.51], "Zr91": [6.09, 0.3, 7.6], "Zr92": [0.67, 5.75, 0.69], "Zr93": [7.34, 8.83, 2.36], "Zr94": [0.93, 0.61, 4.47], "Zr95": [1.55, 3.49, 7.53], "Zr96": [9.26, 9.5, 5.44], "Zr97": [7.84, 6.55, 7.5], "Zr98": [3.29, 3.73, 0.51], "Zr99": [2.96, 0.88, 6.88], "Zr100": [2.69, -0.08, 9.9], "Zr101": [9.7, 3.31, 5.79], "Zr102": [1.42, 8.63, 6.53], "Zr103": [9.01, 5.92, 2.86], "Zr104": [5.75, 6.85, 4.9], "Zr105": [2.85, 6.77, 3.14], "Zr106": [4.32, 9.78, 4.24], "Zr107": [0.25, 5.83, 4.84], "Y108": [4.27, 6.28, 7.85]}}, "gap_in_hse06_ev": 5.26, "gap_in_r2scan_ev": 4.09, "levels": [{"charges": "0/−1", "above_valence_edge_in_hse06_ev": 1.15, "below_conduction_edge_in_hse06_ev": 4.11, "above_valence_edge_in_r2scan_ev": 0.52, "notes_on_hse06": ["Here the spin changes on the atoms beside the Y, and hardly on the Y itself."]}], "vertical_levels": [{"from_charge": "0", "to_charge": "−1", "above_valence_edge_in_hse06_ev": 2.72, "below_conduction_edge_in_hse06_ev": 2.54}], "states_in_hse06": [{"charge": "0", "unpaired_electrons": 1, "carriers": "on or beside the defect", "lowest_of_the_charges_tried_at_fermi_levels": "below 1.15 eV", "formation_energy_in_r2scan_ev": 1.9, "bonds_of_the_added_Y": "O at 2.19, O at 2.23, O at 2.25, O at 2.30, O at 2.34, O at 2.38, O at 2.83 Å", "atoms_with_most_spin": [{"atom": "O60", "spin": 0.75, "from_the_added_atom_angstrom": 2.3, "bonds": "Zr at 2.12, Y at 2.34, Zr at 2.34 Å"}, {"atom": "O18", "spin": 0.19, "from_the_added_atom_angstrom": 2.2, "bonds": "Zr at 2.02, Zr at 2.17, Y at 2.19 Å"}], "other_minima": [{"uncorrected_energy_over_this_in_hse06_ev": 0.32, "unpaired_electrons": 1}], "unpaired_electrons_tried_in_either_method": [1], "starts": {"HSE06": 4, "r²SCAN": 9}, "largest_force_ev_per_angstrom": 0.021, "relaxed_positions_of_atoms_that_moved_over_0.15_angstrom": {"O10": [4.12, 3.67, 9.63], "O13": [2.78, 1.61, 0.33], "O15": [4.72, 7.05, 9.98], "O18": [2.25, 5.36, 7.61], "O46": [0.28, 6.86, 6.54], "O60": [2.59, 7.56, 7.67], "O68": [6.22, 4.88, 8.19], "O72": [5.35, 4.4, 0.53], "Zr102": [1.25, 8.68, 6.47], "Y108": [4.29, 6.0, 8.04]}}, {"charge": "−1", "unpaired_electrons": 0, "lowest_of_the_charges_tried_at_fermi_levels": "above 1.15 eV", "formation_energy_in_r2scan_ev": 2.41, "correction_included_in_hse06_ev": 0.08, "bonds_of_the_added_Y": "O at 2.16, O at 2.22, O at 2.27, O at 2.28, O at 2.31, O at 2.38 Å", "unpaired_electrons_tried_in_either_method": [0], "starts": {"HSE06": 1, "r²SCAN": 8}, "largest_force_ev_per_angstrom": 0.024, "relaxed_positions_of_atoms_that_moved_over_0.15_angstrom": {"O15": [4.71, 7.1, 9.95], "O18": [2.34, 5.19, 7.73], "O60": [2.61, 7.69, 7.68]}}]}